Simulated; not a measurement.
{"formula": "SnSe", "space_group": "I4/m", "property": "lattice thermal conductivity", "of": {"temperature_K": 600}, "method": {"name": "the phonons' Boltzmann equation with three-phonon, four-phonon and isotope scattering, and wave-like tunnelling between branches, on forces from r²SCAN+rVV10", "program": "The DFT code, phono3py 4.13 and FourPhonon 1.3, with our own scripts for the force constants", "known_error": "In our tests near 300 K, some in PBEsol, crystals that were too anharmonic for this method or had imaginary modes came out at 0.3 to 4 times the measured value."}, "notes": ["Wavevectors q are in the reciprocal axes of the conventional cell.", "The values leave out spin–orbit coupling."], "caution": "Some of these results are doubtful; see the notes after them.", "structure": {"cell": {"a": 11.562, "c": 3.891}, "sites": [["Sn", "8h", 0.1081, 0.2121, 0], ["Se", "8h", 0.134, 0.6586, 0]], "relaxed_in": "r²SCAN+rVV10", "starting_structure": "a calculated one from the Alexandria database"}, "values": {"conductivity_W_per_m_K": null}, "ground_state": {"method": "r²SCAN+rVV10", "program": "dft", "energy_above_hull_meV_per_atom": 121, "magnetic_order": "none"}, "notes_on_the_results": {"notes": ["The conductivity isn't settled, since in displacements as large as thermal motion's at 600 K the cubic forces are 30.9% of the harmonic ones, and we trust force constants of the lattice at rest only up to 30%. The fitted force constants give no imaginary phonon.", "Its phonons' widths are on average 9.5% of their frequencies, where we trust this perturbation theory only up to 8%. Without four-phonon scattering, whose calculated rates are unsure once they are so high, the mean width would be 4.6%. The solution itself came to 0.56 W/(m K), as a mean over directions. That and the figures below may be far off, and count as no values. In our tests, crystals that were too anharmonic mostly came out at 0.4 to 0.9 times their measured conductivities, but CuI at 4 times. The force constants were fitted to the forces in 140 randomly displaced supercells, with Born charges found by perturbation theory with r²SCAN.", "By direction, the solution came to 0.33 W/(m K) in the plane of a and b, and 1.01 along c. The lowest isn't settled, since much of it is tunnelling between modes, which this method overestimates across weakly bound layers or chains.", "The heat capacity is 1.26 MJ/(m³ K). In displacements as large as classical thermal motion's, the cubic forces are 31% of the harmonic ones. The strongest bonds set that figure, which says little of a loosely held atom. Over all the modes, most of which carry little heat, the phonons' widths are on average 9.5% of their frequencies, and would be 4.6% without four-phonon scattering. Four-phonon collisions make 38% of the scattering of those that carry the heat.", "Half of the heat is carried by phonons below 25 cm⁻¹, and nine tenths below 77, in a spectrum that reaches 214 and whose widest gap runs from 98 to 119. Half is carried by free paths of over 6.7 nm, in modes that hold 2.0% of the heat capacity. Half is carried by phonons that are faster than 1.6 km/s, and half by those that live longer than 3.6 ps. These medians follow whichever modes still carry the heat, so more scattering can raise them.", "By frequency, in steps of 20 cm⁻¹ from zero, the shares of the heat are 40, 34, 10, 7, 1, 0, 1, 1 and 3%, with 3% above 180. By branch, counted from the lowest at each wavevector, the first 6 carry 16, 23, 25, 10, 3 and 1%, and the other 18 together 22%.", "These are the 8 modes with the largest shares of the heat on this mesh of 1,666 wavevectors, each with its number of equivalent wavevectors, its frequency, speed and lifetime, and their joint share: branch 3 at q = (1/7, 0, 1/17), ×8, 17 cm⁻¹, 3.0 km/s, 14 ps, 3.6%; branch 3 at q = (1/7, 1/7, 1/17), ×8, 17 cm⁻¹, 2.8 km/s, 11 ps, 2.2%; branch 3 at q = (0, 0, 1/17), ×2, 16 cm⁻¹, 3.1 km/s, 22 ps, 2.1%; branch 2 at q = (1/7, 0, 1/17), ×8, 11 cm⁻¹, 2.1 km/s, 14 ps, 1.8%; branch 2 at q = (1/7, 0, 0), ×4, 4 cm⁻¹, 1.2 km/s, 62 ps, 1.4%; branch 3 at q = (1/7, 0, 0), ×4, 11 cm⁻¹, 2.6 km/s, 13 ps, 1.3%; branch 2 at q = (2/7, 0, 1/17), ×8, 16 cm⁻¹, 2.3 km/s, 11 ps, 1.2%; branch 2 at q = (1/7, 1/7, 0), ×4, 10 cm⁻¹, 2.4 km/s, 16 ps, 1.2%. The modes nearest Γ also stand for the longer waves that the mesh misses, so their shares, and those of the lowest frequencies, depend on the mesh. The four-phonon rates are sampled at random, so the lifetime and share of a mode that is scattered mostly that way can be far off.", "It would be 73% higher without four-phonon scattering, the same with one isotope of each element, and 3% lower by relaxation times, which treat every collision as resisting the flow. Tunnelling between modes gives 18% of it, or 0.10 W/(m K), which is left out of the shares of the heat above. Our own correction for the longest sound waves, which phono3py's mesh samples poorly, gives 6% of the conductivity. In grains of 100 nm, whose walls scatter every phonon, it is 0.51 W/(m K), or 91% as much. That includes 0.10 W/(m K) of tunnelling, which was calculated again with the walls' scattering added to the modes' widths. Of the heat in those grains, tunnelling aside, half is carried below 28 cm⁻¹ and nine tenths below 89, and the lowest three branches carry 62%. Tunnelling isn't calculated again for the mean values without four-phonon scattering and with one isotope of each element, but is held at 0.10 W/(m K).", "By the fitted force constants, the lowest optical mode at Γ is 17 cm⁻¹, moving the atoms mostly along c, with 64% of its kinetic energy on Sn and 36% on Se; and the lowest mode of the waves that double the cell, at q = (1/2, 1/2, 0), is 11 cm⁻¹, moving the atoms mostly along c, with 62% of its kinetic energy on Sn and 38% on Se. Under 40 cm⁻¹ the fit can be off by tens of cm⁻¹, and can hide a weak instability. A mode can be low because its atoms are heavy, so these shares needn't show which atom is held most loosely.", "At 600 K its phonons are strongly damped. Heat then also shifts their frequencies, which is left out, and can change the value by a third or more.", "Its harmonic spectrum, by frozen waves, leaves it unsettled whether any mode is imaginary.", "The remaining notes are on the crystal's structure and ground state.", "The crystal lies 121 meV per atom above another structure of this formula, one from the Materials Project in space group Pnma.", "At its size, the gap in r²SCAN+rVV10 is typically 20 to 40% too narrow, by our tests, and can be under half the real one."]}, "run_times": {"this_property": ["Drawing of randomly displaced supercells: 1 s on 4 vCPUs (AMD EPYC).", "r²SCAN+rVV10 single point, 104 runs: from 7 s (40 atoms, 4 k-points) to 34 s (40 atoms, 18 k-points) on 16 vCPUs, summing to 21 min.", "r²SCAN+rVV10 single point, 40 runs: from 17 s to 23 s (both of those: 24 atoms, 2×2×2 k-mesh) on 4 vCPUs (AMD EPYC), summing to 13 min.", "r²SCAN DFPT permittivity and Born charges with their ground state (8 atoms, 81 k-points, further k-points of its own for the field's response): 29 s on 16 vCPUs (AMD EPYC).", "phono3py and FourPhonon, phonon Boltzmann transport with three-phonon scattering and randomly sampled four-phonon processes, after a fit of force constants to given forces (8 atoms, 1,666 three-phonon q-points): 5.5 min on 16 vCPUs (AMD EPYC).", "Together these used 8.2 vCPU-hours."]}}